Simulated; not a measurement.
{"formula": "Ag2ZnSiS4", "space_group": "Pc", "property": "point defect", "of": {"defect": "Yb on Ag's site", "site": ["Ag", "2a", 0, 0.1536, 0]}, "method": {"name": "r²SCAN supercell at one k-point, searched from several starting structures in PBEsol, corrected for its size, and set against HSE06's band edges", "program": "VASP 6.6.1, with our DFT code for the band edges and the permittivity, and pydefect 0.10.1 for the correction", "known_error": "Levels of a 4f shell weren't checked against measurement, but in r²SCAN Eu's lay 1.1 and 2.9 eV nearer the valence band, in two crystals, than an empirical model of spectra puts them; formation energies were 0.5 eV off for Schottky and Frenkel pairs, nearly all in halides, and a like calculation of neutral oxygen vacancies was 0.8 eV off."}, "notes": ["Charges from +2 to −1 were calculated, in a supercell of 64 atoms whose images lie 12.1 Å apart. There, at one mean-value k-point, away from Γ, VASP relaxed twelve defect structures with PBEsol, and then, with r²SCAN, the best at each charge that the defect held. A relaxation stops, often at its first step in the second functional, once it is predicted to gain under 4 meV more in the first or 8 meV in the second, and that gain is counted. One that runs out of steps may have up to 50 meV left. The size correction (after Kumagai and Oba) uses a static permittivity of 8.5 to 8.7 by axis. Of two sites it is on the one that is lowest at a charge of +1, by 0.08 eV in PBEsol. Its other charges were started only there, and on another site its levels may differ.", "Only the nearest neighbours are listed, so longer bonds may be left out.", "The remaining notes are on the crystal's structure and ground state.", "r²SCAN puts Cu's and Ag's filled d levels too high, so such a compound's gap is typically 0.6 to 1.1 eV too narrow, and can close."], "caution": "Some of these results are doubtful; see the notes after them.", "structure": {"cell": {"a": 6.427, "b": 6.553, "c": 10.163, "beta": 128.8}, "sites": [["Ag", "2a", 0, 0.1536, 0], ["Ag", "2a", 0.234, 0.3205, 0.7475], ["Zn", "2a", 0.7418, 0.3142, 0.242], ["Si", "2a", 0.4979, 0.184, 0.4951], ["S", "2a", 0.1529, 0.1994, 0.4816], ["S", "2a", 0.4096, 0.3156, 0.2733], ["S", "2a", 0.6124, 0.1265, 0.0075], ["S", "2a", 0.8166, 0.3406, 0.7188]], "relaxed_in": "r²SCAN", "starting_structure": "a calculated one from the Materials Project"}, "values": {"stable_charges": null, "transition_levels": null, "formation_energy_with_fermi_level_at_valence_band_top_eV": null, "formation_energy_with_fermi_level_in_mid_gap_eV": null}, "ground_state": {"method": "r²SCAN", "program": "our DFT code", "energy_above_hull_meV_per_atom": 0, "magnetic_order": "none"}, "notes_on_the_results": {"notes": ["The band edges are HSE06's, by our DFT code, 3.0 eV apart. Aligned by the mean electrostatic potential, HSE06's valence-band top lies 0.52 eV below r²SCAN's, and its conduction-band bottom 0.20 eV above r²SCAN's, whose gap is 2.24 eV with the supercell's settings. Unless it is said below, a deep level stays put while those edges move, so its depth changes by that edge's shift.", "The defect's levels aren't settled, since at a charge of +2, 0 and −1 a run didn't finish or didn't settle.", "The study goes on without counting those runs of the defect, so none of the numbers below is settled. That leaves no calculated state at a charge of +2, 0 and −1, though one there may be stable. It may lie far lower, so any formation energy below may be far too high, and any charge beyond those that were calculated is a guess. As the Fermi level rises through the gap, the defect's charge goes from +1 to 0. (+1/0) isn't settled: at a charge of 0, a state that holds its electron may be missing. It isn't known whether the defect can turn negative.", "At a charge of +1, it has 4 S at 2.66 to 2.71 Å, where Ag had 4 S at 2.55 to 2.61 Å.", "Formation energy, not settled: 1.25 eV with the Fermi level in mid-gap (−0.23 eV at the valence-band top and 2.68 eV or less at the conduction-band bottom), under the conditions of growth that favour the defect most, with chemical potentials, counted from the elements at 0 K, of −4.29 eV for Yb and 0.00 eV for Ag, in equilibrium with elemental Ag, solid SiS₂ from the Materials Project, solid ZnS from the Materials Project and solid Yb₃S₄ (structure by analogy). Where the energy is below zero, the defect would form until it had moved the Fermi level.", "At a charge of +2, 0 and −1 at least one starting structure didn't settle, or rearranged the whole cell, and is left out. Where Yb has a partly filled d or f shell, its levels are less sure, since r²SCAN misplaces such a shell. Spin–orbit coupling is left out, though it is strong in the f shell of Yb. Not every starting structure settled in the search for a distortion that traps an electron at a charge of +1, so a lower state at a charge of 0 may have been missed.", "These further numbers aren't settled. With a calculated band mass of 0.23 free-electron masses, a hydrogen-like model would bind the electron at a charge of 0 by roughly 0.043 eV."]}, "run_times": {"this_property": ["Our DFT code, r²SCAN single point (16 atoms, 36 k-points): 14 s on 4 vCPUs (AMD EPYC).", "Our DFT code, HSE06 single point with band energies (16 atoms, 36 k-points, bands at 1 k-point): 2.1 min on 16 vCPUs (AMD EPYC).", "Our DFT code, r²SCAN single point with band energies (16 atoms, 60 k-points, bands at 4 k-points): 22 s on 4 vCPUs (AMD EPYC).", "Our DFT code, r²SCAN DFPT Γ-point phonons, permittivity and Born charges with their ground state (16 atoms, 48 k-points, further k-points of its own for the field's response): 1.8 min on 16 vCPUs (AMD EPYC).", "pydefect, finite-size charge corrections, 8 runs: 2 to 5 s each on 4 vCPUs (AMD EPYC), summing to 20 s.", "Its runs, timed or not, include those on the perfect crystal, and any on an element, but not those behind its hull of competing phases."]}}